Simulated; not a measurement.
{"formula": "CaMgAu4Zn2", "space_group": "R-3m", "property": "optical response and colour of a metal", "method": {"name": "r²SCAN", "program": "dft", "known_error": "In our tests on 21 metals, its reflectance near 633 nm missed the measured one by 4 percentage points in the median, but by 19 to 28 in copper, TiN and AuAl₂, and in an earlier test by 38 in VN."}, "notes": ["The spectrum is that of independent particles, without local fields or spin–orbit coupling. The free electrons' damping isn't calculated, but taken as 0.1 eV. The transitions between bands are smeared by 0.1 eV, and their lifetimes, which would smooth peaks and dips, are left out.", "A reflectance is a flat surface's at normal incidence, and the colour is that of its mirror reflection in daylight. They and ε are means over polarisations. The film is free-standing and has that mean ε, and the sunlight is AM1.5G. The sphere is far smaller than the wavelength, and a value for a range is a mean over photon energy. The dip is the lowest clear local minimum from 390 to 750 nm, and its place is only rough.", "r²SCAN puts the filled d bands of Au too high, so any transitions from them begin too low, in a true metal by some tenths of an eV.", "The lowest plasmon is taken as the first energy at which ε₁ rises through zero with an ε₂ under 2, or under 5 if that zero is sharp. The strongest peak of energy loss can lie far higher. Over 8 eV ε₁ often grazes zero, so the plasmon can be many eV wide, and another zero could have counted. Its energy hasn't been tested against measurement."], "structure": {"cell": {"a": 4.489, "c": 25.631}, "sites": [["Ca", "3a", 0, 0, 0], ["Mg", "3b", 0, 0, 0.5], ["Au", "6c", 0, 0, 0.1275], ["Au", "6c", 0, 0, 0.3968], ["Zn", "6c", 0, 0, 0.2427]], "relaxed_in": "r²SCAN", "starting_structure": "a calculated one from the Alexandria database"}, "values": {"unscreened_plasma_energy_of_free_electrons_eV": 6.59, "least_unscreened_plasma_energy_over_polarisations_eV": 4.88, "polarisation_of_plasmon_and_onset": "across c", "lowest_plasmon_eV": 10.66, "interband_onset_eV": null, "reflectance_percent": {"450 nm": 61, "550 nm": 76, "633 nm": 83, "650 nm": 83}, "permittivity_at_633_nm": {"ε1": -19, "ε2": 11}, "dip_in_reflectance": {"wavelength_nm": 410, "reflectance_percent": 61}, "interband_ε2": {"0.5 eV": 95, "0.75 eV": 45, "1 eV": 38, "1.25 eV": 29, "1.5 eV": 18, "2 eV": 9.1, "3 eV": 7.6, "5 eV": 3.9}, "plasmonic_quality_−ε1/ε2_at_633_nm": 1.8, "colour_CIELAB": {"L*": 90, "a*": 1, "b*": 12, "C*": 12}, "sunlight_absorbed_by_an_opaque_piece_percent": 22, "daylight_through_a_10_nm_film_percent": 36, "width_of_hyperbolic_range_eV": 0.0, "absorption_of_a_small_sphere_in_water_um2_per_um3": {"400 to 700 nm": 21, "700 to 1350 nm": 2.3}, "mean_interband_ε2_from_800_to_2500_nm": 40}, "ground_state": {"method": "r²SCAN", "program": "dft", "energy_above_hull_meV_per_atom": 69, "magnetic_order": "none"}, "notes_on_the_results": {"notes": ["The free electrons' plasma energy is 6.59 eV (7.3 across c and 4.9 along c). The plasmon is given for light polarised across c, where the crystal conducts best. That polarisation's ε₁ first rises through zero at 7.86 eV, but with an ε₂ of 2.1 that is too damped to count as a plasmon. With such a loss a zero counts only if its width is under a fifth of its energy, and this one's width is 3.60 eV. The lowest zero that is sharp, or has little loss, is the plasmon at 10.66 eV.", "Up to 8 eV, the mean ε₂ of the transitions between bands has a local peak of 4.7 at 5.4 eV. For light polarised across c, the ε₂ of the transitions between bands is already over 1 at 0.3 eV, the lowest energy that is looked at, so no onset is given. A clear window, in which it stays under 1 just above the plasmon, is looked for only where the plasmon lies under 5 eV.", "At 633 nm, by axis, ε is −19 + 6.7i across c and −18 + 18i along c. Depending on the polarisation, it reflects 87% across c and 74% along c, a contrast of 13 points.", "Between 0.5 and 5 eV, a small sphere of it in water absorbs with its most prominent peak at 3.96 eV, where its cross-section for each volume is 133 μm² per μm³ and ε is −3.0 + 2.7i. The sphere's plasmon needs ε₁ near −3.5 and a small ε₂.", "From 7.22 eV to 7.86 eV, ε₁ is negative for one polarisation and positive for another, and that is the widest of several such stretches. But to count as hyperbolic it has to be larger in size than ε₂ in both, and no such range is 0.05 eV wide. Within that stretch it comes nearest at 7.62 eV, where ε is −0.20 + 2.1i across c and 0.23 + 2.5i along c."]}, "run_times": {"this_property": ["r²SCAN single point with independent-particle optics (8 atoms, 400 k-points, 111 bands, k·p interpolation between the k-points): 50 s on 4 vCPUs (AMD EPYC)."]}}